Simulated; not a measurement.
{"material": "amorphous B₅₆Si₄₄ oxide", "nominal_atomic_percent": {"B": 20.59, "O": 63.24, "Si": 16.18}, "how_its_cells_were_made": "The learned potential PET-MAD-S 1.6 cooled 6 melts of about 99 atoms (starting temperature 4100 to 4500 K) at 110 to 120 K/ps, with its pressure corrected to DFT's, to 45% of their starting temperature, and then to 300 K in a few ps. VASP, in r²SCAN+rVV10 without spin, then relaxed each glass's atoms and volume at 0 K. Springs kept the hot anions from pairing. So fast a quench leaves more disorder than a real glass has, and the composition may really crystallise or unmix.", "cell": "Number 6 of 6. One cell's values scatter about the glass's.", "atoms_in_the_cell": {"B": 20, "O": 62, "Si": 16}, "structure": {"method": "A learned potential's quench, last relaxed in r²SCAN+rVV10 by our DFT code.", "cubic_cell_side_angstrom": 11.008, "positions_angstrom": {"B": [[8.13, 1.97, 1.24], [7.65, 0.36, 8.34], [5.76, 2.83, 5.54], [3.08, 8.02, 7.92], [7.52, 10.62, 3.88], [10.32, 2.4, 6.13], [5.97, 1.57, 0.44], [5.45, 5.89, 0.12], [1.39, 1.95, 3.31], [4.08, 8.4, 2.81], [0.75, 8.23, 7.34], [1.78, 0.55, 5.33], [8.86, 8.25, 3.96], [4.69, 4.12, 7.36], [0.89, 1.02, 7.51], [2.53, 0.92, 9.49], [4.23, 6.03, 8.91], [10.72, 8.59, 2.42], [7.97, 1.82, 5.14], [9.79, 8.58, 0.31]], "O": [[7.98, 7.98, 6.81], [6.95, 10.14, 2.76], [6.54, 5.08, 4.1], [4.74, 5.47, 10.02], [4.8, 0.54, 2.96], [3.04, 0.16, 4.89], [8.13, 5.31, 2.09], [1.14, 3.01, 0.51], [4.26, 8.7, 4.14], [2.85, 2.26, 3.34], [4.95, 2.96, 7.95], [4.94, 5.63, 1.36], [8.74, 4.89, 10.69], [3.76, 0.83, 8.87], [9.43, 8.81, 2.82], [9.14, 7.39, 0.32], [6.35, 0.81, 8.33], [1.77, 8.2, 8.25], [9.1, 5.03, 4.43], [9.76, 7.88, 4.96], [1.06, 8.32, 6.01], [1.12, 0.99, 2.2], [5.48, 2.25, 10.38], [10.47, 8.11, 7.81], [6.8, 2.29, 1.29], [2.31, 5.01, 1.76], [0.97, 1.34, 4.6], [1.5, 0.18, 6.63], [6.65, 6.5, 10.94], [9.09, 2.9, 1.44], [7.79, 7.34, 3.78], [10.81, 0.79, 10.84], [0.72, 3.22, 3.11], [8.55, 0.7, 9.3], [4.69, 9.15, 1.85], [10.94, 8.73, 1.08], [3.32, 7.35, 2.43], [0.71, 8.19, 3.3], [8.12, 9.68, 4.76], [5.16, 4.15, 5.98], [9.26, 1.88, 5.41], [5.71, 0.23, 0.59], [1.41, 1.17, 8.76], [9.32, 9.59, 10.54], [5.21, 6.8, 5.65], [8.01, 10.58, 7.27], [0.51, 6.0, 4.94], [10.79, 3.66, 5.93], [3.59, 8.51, 6.77], [5.91, 9.37, 6.07], [7.46, 0.92, 4.23], [9.65, 5.81, 6.86], [3.85, 7.32, 8.83], [7.08, 2.72, 5.73], [4.88, 1.99, 5.05], [10.77, 1.7, 7.21], [8.39, 6.76, 8.92], [2.42, 0.83, 10.84], [10.7, 4.99, 1.5], [3.97, 5.24, 3.81], [4.09, 5.24, 7.77], [8.47, 0.69, 0.9]], "Si": [[7.93, 5.75, 3.61], [8.2, 6.41, 10.46], [5.18, 5.44, 4.82], [3.85, 1.24, 4.01], [1.0, 4.04, 1.76], [9.2, 4.5, 1.19], [3.6, 5.77, 2.29], [9.16, 7.17, 7.57], [0.32, 7.61, 4.76], [5.55, 10.51, 2.02], [9.35, 0.2, 10.64], [1.09, 1.38, 0.65], [10.28, 5.12, 5.53], [7.5, 9.41, 6.3], [4.72, 8.36, 5.64], [5.12, 1.66, 8.92]]}}, "density": {"method": "The volume that VASP's r²SCAN+rVV10 gave after the learned potential's quench.", "known_error": "It was 4% from the measured density (root mean square) in 45 oxide glasses and dense films.", "g_per_cm3": 2.06}, "thermal_conductivity": {"method": "Calculated by the harmonic theory of Allen and Feldman, in r²SCAN+rVV10 without spin, by our plane-wave PAW DFT code. That relaxed the cell's atoms again at its volume, to 0.003 eV/Å, and found its force constants by perturbation theory, at 500 eV and Γ. They were interpolated to 4×4×4 wavevectors, with the long-ranged forces of the Born charges. A mode's diffusivity sums its couplings to the others by the heat flux, and we gave that sum's delta function a Gaussian's standard deviation of 1.9 meV, which is four spacings of the lower half of the modes. The modes have Bose–Einstein statistics, and the structure is frozen at every temperature. Anharmonicity, the long free paths of sound waves, any electrons' heat and a film's interfaces are left out.", "known_error": "It usually reads low, and it failed its check on films. For about 55 bulk oxide glasses at room temperature, it gave a median 0.8 of the measured value, and 0.65 to 1.1 for eight in ten. About a quarter of those were measured as diffusivities, which we multiplied by our own heat capacities. For 19 oxide and nitride films the median was 0.8 too, but that range was 0.5 to 1.6, and it predicted the changes between one laboratory's films no better than assuming none. In–Zn and In–Ga–Zn oxides read 0.45 to 0.75, and no oxide of Hf or Zr could be checked. Other temperatures are nearly unchecked, and the cold values can be much lower still, as Si₃N₄'s was at 100 K.", "cautions": ["Some of these results are doubtful; see the notes after them."], "at_300_k_w_per_m_k": 0.746, "along_x_y_and_z_at_300_k_w_per_m_k": [0.805, 0.649, 0.784], "by_temperature_w_per_m_k": {"100 K": 0.367, "150 K": 0.503, "200 K": 0.605, "250 K": 0.683, "300 K": 0.746, "400 K": 0.839, "500 K": 0.903, "600 K": 0.949}, "notes_on_the_results": {"cautions": ["In this cell, some interpolated modes away from Γ are imaginary, and are left out."]}}, "dielectric_response": {"method": "Perturbation theory in r²SCAN+rVV10 by our DFT code, on a shifted 2×2×2 mesh, with the ions' part from the harmonic modes at Γ. One soft mode can dominate that part in a cell.", "known_error": "These weren't themselves checked against measurements. In 356 oxide cells both constants were a median 2% above those of a method in VASP, whose static constant erred by about 25% against measured oxides. That one was 1.6 to 1.8 times too high for five of nine films with much La or Zr, and only 0.4 to 0.6 of the four highest measured constants, those of Nb₂O₅, SrTa₂O₆, LaLuO₃ and a bismuth borate.", "electronic_dielectric_constant": 2.16, "static_dielectric_constant": 4.05, "mean_born_charges_e": {"B": 2.29, "O": -1.58, "Si": 3.26}}, "run_times": ["r²SCAN+rVV10 relaxation, perturbation theory with a field and Allen–Feldman sums in our DFT code (98 atoms): 333 s on 16 vCPUs (AMD EPYC)."]}